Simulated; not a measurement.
{"series": "Guests put into the same voids of amorphous Hf₄₁Si₁₁N₄₈, in which only the guest changes", "guest": "Si", "host": "amorphous Hf₄₁Si₁₁N₄₈", "what": "One extra Si atom, put in turn into each cell's roomiest void and the roomiest that lies 4.5 Å or more from that, and the lowest way that was found out of the place in which it comes to rest. That can be the site of a host atom, which it has pushed away. These are single hops, often uphill or with neighbours moving too, and not a path across the film.", "method": "Plane-wave PAW DFT in our DFT code, in neutral cells at the host's own lattice, with a Gaussian smearing of 0.1 eV and no vibrational terms. r²SCAN relaxed the atoms to about 0.025 eV/Å, and ran climbing-image elastic bands to 0.06, at the one k-point (¼, ¼, ¼) and without the program's default test that a top has only one unstable direction. Its energies are single points with a search for lower electronic states, on a shifted 2×2×2 mesh, with a smooth cutoff centred on 510 eV, and are extrapolated to no smearing. PBEsol and RPBE have the same structures, scaled to the host's volume in that functional, with no relaxation or search of their own, so a very low barrier can come out negative. They start from r²SCAN's state, or for a foreign guest from V to Ni afresh, with a moment on it.", "search": "The learned potential PET-MAD-S 1.6 let the guest fall, up to six times, to any lower state that it found within 2 Å or behind a barrier under 0.3 eV. It then pulled it in up to 16 directions until it rested in a well 2 Å or more away, and relaxed up to six of those paths. r²SCAN ran up to four of the lowest. From r²SCAN's start, another learned potential then made bands to up to 32 points around the guest, and r²SCAN ran up to three of the lowest. Where r²SCAN met a lower start, both searches proposed again from there, for up to six rounds in all. r²SCAN's lowest band from the last start that moves the guest 1.8 Å or more is given, with any that ends in a well preferred.", "definitions": "The solution energy is the cell's with the guest, less the host's and that of an atom of the guest's element. Where the host relaxed to a lower state once the guest was taken out, that state is the reference (host_settled_by_eV). The barrier is the path's top over its start, and the top over the element is the sum of those two. Any settling of the glass along the path counts in its top and end. An element's reference is its crystal, relaxed in each functional: diamond-type Si. A rate is (kT/h) exp(−barrier/kT), with that prefactor assumed, for a guest that is already at the start. It ignores the hop back, and so is no rate of diffusion. Neighbours lie within 0.45 Å of the sum of the two covalent radii. Charges and volumes are Bader's, and are null where the program warned of unstable basins at or beside the guest, and for Be, whose charges proved erratic. Moments are Hirshfeld's, and in a host that is otherwise no magnet a small one on the cell alone may be an artefact. atoms_near lists those within 3.6 Å of the guest, by their x, y and z from it in Å. band is at the one k-point, and gives each image's distance of the guest from its start in Å, and its energy in eV. Of the other bands, an unfinished one was usually stopped as too high, so its top is no saddle, and one to no well ends under 0.05 eV below its top. band's_warnings are the program's own codes. estimated_change_at_a_relaxed_volume_eV comes from the pressures and the bulk modulus, and isn't included in any value.", "lab_check": "This missed its check. It rests on three loose measurements of Cu's activation energy, with a mark of 25% on average. The last probably includes the energy of solution, and our mean top over the element is 58% under it. We found no value that we could use for amorphous Ta–N, Ta–Si–N, Ti–Si–N, W–N or a carbide. In 32 scored cases in metallic glasses the same barrier was on average 53% off, and too low in all. So these single hops' barriers and rates shouldn't be taken for those of long-range diffusion. No solution energy was checked.", "known_errors": "Sites differ, so in nitrides and carbides a case's mean solution energy has a standard error of about 0.24 eV (34% of its typical size), and its mean barrier one of 0.23 eV (18%). In other hosts those are 0.16 eV (26%) and 0.18 eV (16%). A missed path leaves a barrier too high, and a missed site leaves a solution energy too high and usually its barrier too low. A settling of the glass that no run exposed counts as binding, and leaves a solution energy too low. The later rounds of the search lowered the first round's top by over 0.1 eV in 161 of 791 voids. In 5% of hops the motion across the top is chiefly the host's, so the barrier of the guest's own step may differ. In 15 cases, a search twice as hard from another seed moved 90 solution energies by a mean of 0.24 eV (31% of their mean size): 22 down and 14 up by over 0.1 eV, and at worst by 2.0. It moved 88 barriers by a mean of 0.29 eV (22% of their mean size): 22 down and 24 up by over 0.1 eV, and at worst by 2.5. It moved those 15 cases' mean barriers by a mean of 0.16 eV (12% of their mean size). Going from the one k-point to the mesh moved 1309 barriers of voids and vacancies by a mean of 0.05 eV (5% of their mean size), and a 3×3×3 mesh then moved 16 voids' barriers by a mean of 0.02 eV (1% of their mean size). VASP's r²SCAN, on the same structures, differed from 23 barriers by a mean of 0.005 eV (0.5% of their mean size). The test of a top's order left 13 voids' barriers unchanged, 12 of them in metallic glasses. Three more, in trial cells of nitrides, gave no comparison, as the repeat found a lower start. No larger cell was tried.", "the_host": {"cells": "3 periodic cells with no surface, chosen from four or five for a low energy and no strong Bragg peak, though so small a cell can be partly ordered or demixed. Learned potentials quenched them from the melt (NEP89, under 1 GPa, at about 600 K/ps; PET-MAD-S 1.6 at about 300 K/ps), with springs to keep hot anions from pairing. The learned PET-MAD-S 1.6 annealed each briefly and kept whichever of 430 or more local disturbances, swaps of unlike atoms among them, lowered it, and r²SCAN relaxed it to about zero stress. Such a glass can still settle further, and a deposited film can be more porous, less pure or crystalline.", "atoms_in_a_cell": {"Hf": 46, "N": 54, "Si": 12}, "in_r²SCAN_without_spin": {"density_g_cm3": 9.89, "one_cell's_rough_bulk_modulus_GPa": 170, "states_at_the_Fermi_level_per_eV_and_atom": 0.15, "mean_Bader_charges_e": {"Hf": 2.19, "N": -1.85, "Si": -0.09}}}, "over_the_voids": {"solution_energy_eV": {"count": 6, "mean": {"PBEsol": 0.66, "RPBE": 0.95}, "r²SCAN's_range": [1.63], "r²SCAN's_standard_error": 0.18, "methods'_agreement_beyond_0.05_eV": {"on_each_member's_sign": {"agree": 6, "disagree": 0}, "on_each_pair's_order": {"agree": 12, "disagree": 0, "too_close_to_tell": 3}}}, "barrier_eV": {"count": 6, "mean": {"r²SCAN": 0.92, "PBEsol": 0.84, "RPBE": 0.84}, "r²SCAN's_standard_error": 0.12, "methods'_agreement_beyond_0.05_eV": {"on_each_member's_sign": {"agree": 6, "disagree": 0}, "on_each_pair's_order": {"agree": 13, "disagree": 1, "too_close_to_tell": 1}}}, "top_over_the_element_eV": {"count": 6, "mean": {"r²SCAN": 1.85, "PBEsol": 1.5, "RPBE": 1.78}, "r²SCAN's_range": [1.61, 2.43], "r²SCAN's_standard_error": 0.13, "methods'_agreement_beyond_0.05_eV": {"on_each_member's_sign": {"agree": 6, "disagree": 0}, "on_each_pair's_order": {"agree": 9, "disagree": 3, "too_close_to_tell": 3}}}}, "voids": [{"cell": 1, "took_the_site_of_a_host_atom": "Si", "solution_energy_eV": {"r²SCAN": 1.08, "PBEsol": 0.98, "RPBE": 1.02}, "barrier_eV": {"PBEsol": 0.28, "RPBE": 0.53}, "top_over_the_element_eV": {"r²SCAN": 1.68, "PBEsol": 1.26, "RPBE": 1.55}, "end_over_start_eV": {"RPBE": -0.51}, "log10_of_the_hop's_rate_per_s": {"100 °C": {"r²SCAN": 4.8, "PBEsol": 9.1, "RPBE": 5.7, "spread": 4.3}, "400 °C": {"r²SCAN": 8.6, "PBEsol": 11.1, "RPBE": 9.2, "spread": 2.5}}, "in_r²SCAN": {"start's_distance_from_the_void_Å": 2.4, "at_the_start": {"neighbours": {"Hf": {"count": 6, "shortest_Å": 2.68, "mean_Å": 2.98}, "N": {"count": 1, "shortest_Å": 1.84, "mean_Å": 1.84}, "Si": {"count": 2, "shortest_Å": 2.44, "mean_Å": 2.44}}, "charge_e": 0.01, "volume_Å³": 19.3, "moment_μB": 0.0}, "host_atoms_displaced_over_1_Å_at_the_start": {"Si": 2}, "rise_in_the_cell's_pressure_on_insertion_GPa": 1.41, "estimated_change_at_a_relaxed_volume_eV": {"solution_energy": -0.06, "barrier": 0.02}, "at_the_top": {"neighbours": {"Hf": {"count": 4, "shortest_Å": 2.74, "mean_Å": 2.99}, "N": {"count": 1, "shortest_Å": 2.27, "mean_Å": 2.27}, "Si": {"count": 2, "shortest_Å": 2.27, "mean_Å": 2.31}}, "charge_e": -0.53, "volume_Å³": 19.5, "moment_μB": 0.0}, "moving_most_across_the_top": "the guest", "at_the_end": {"neighbours": {"Hf": {"count": 4, "shortest_Å": 2.67, "mean_Å": 2.85}, "Si": {"count": 3, "shortest_Å": 2.33, "mean_Å": 2.42}}, "charge_e": -0.79, "volume_Å³": 19.0, "moment_μB": 0.0}, "jump_Å": 3.24, "neighbours_left_behind": 6, "other_atoms_that_moved_over_1_Å": ["Si 1.1"], "band": [[0.0, 0.0], [0.3, 0.31], [0.7, 0.17], [0.7, 0.18], [0.8, 0.28], [1.1, 0.31], [1.5, 0.56], [2.1, 0.17], [2.5, 0.18], [2.9, -0.24], [3.2, -0.65]], "other_bands'_tops_eV": ["0.56", "0.56", "0.76 (unfinished)", "1.08 (unfinished)"], "moved_with_spin": false, "rise_in_the_cell's_pressure_from_start_to_top_GPa": -0.33}}, {"cell": 1, "solution_energy_eV": {"r²SCAN": 1.63, "PBEsol": 1.03, "RPBE": 1.57}, "barrier_eV": {"r²SCAN": 0.8, "PBEsol": 0.79}, "top_over_the_element_eV": {"r²SCAN": 2.43, "PBEsol": 1.81, "RPBE": 2.3}, "end_over_start_eV": {"r²SCAN": 0.15, "PBEsol": 0.35, "RPBE": 0.07}, "log10_of_the_hop's_rate_per_s": {"100 °C": {"r²SCAN": 2.1, "PBEsol": 2.3, "RPBE": 3.1, "spread": 1.0}, "400 °C": {"r²SCAN": 7.2, "PBEsol": 7.3, "RPBE": 7.7, "spread": 0.5}}, "in_r²SCAN": {"start's_distance_from_the_void_Å": 0.5, "at_the_start": {"neighbours": {"Hf": {"count": 7, "shortest_Å": 2.69, "mean_Å": 2.93}, "N": {"count": 2, "shortest_Å": 1.79, "mean_Å": 1.81}, "Si": {"count": 1, "shortest_Å": 2.63, "mean_Å": 2.63}}, "charge_e": 1.08, "volume_Å³": 11.7, "moment_μB": 0.0, "atoms_near": "N -1.63 -0.44 0.60; N 0.17 -1.52 -1.02; Si 2.06 1.04 -1.27; Hf 1.03 2.38 0.72; N -0.88 2.67 0.00; Hf -1.76 -0.99 -1.99; Hf 0.11 0.33 2.83; Hf -0.61 -2.74 0.69; Hf 2.26 -1.80 -0.39; N -1.76 1.08 -2.12; N 1.16 -2.04 1.88; Hf -2.67 1.55 -0.12; Hf -0.13 2.31 -2.23; N 2.07 1.02 2.26"}, "host_atoms_displaced_over_1_Å_at_the_start": {}, "rise_in_the_cell's_pressure_on_insertion_GPa": 0.76, "estimated_change_at_a_relaxed_volume_eV": {"solution_energy": -0.02, "barrier": -0.01}, "at_the_top": {"neighbours": {"Hf": {"count": 4, "shortest_Å": 2.58, "mean_Å": 2.74}, "N": {"count": 1, "shortest_Å": 1.83, "mean_Å": 1.83}, "Si": {"count": 1, "shortest_Å": 2.44, "mean_Å": 2.44}}, "charge_e": 0.1, "volume_Å³": 16.3, "moment_μB": 0.0}, "moving_most_across_the_top": "the guest", "at_the_end": {"neighbours": {"Hf": {"count": 4, "shortest_Å": 2.67, "mean_Å": 2.75}, "N": {"count": 1, "shortest_Å": 1.81, "mean_Å": 1.81}, "Si": {"count": 2, "shortest_Å": 2.33, "mean_Å": 2.33}}, "charge_e": 0.06, "volume_Å³": 16.1, "moment_μB": 0.0}, "jump_Å": 2.17, "neighbours_left_behind": 5, "other_atoms_that_moved_over_1_Å": [], "band": [[0.0, 0.0], [0.2, 0.11], [0.7, 0.59], [1.1, 0.77], [1.5, 0.5], [1.9, 0.18], [2.0, 0.21], [2.2, 0.13]], "other_bands'_tops_eV": ["0.78", "0.78", "0.78", "0.95", "1.15 (unfinished)"], "moved_with_spin": false, "rise_in_the_cell's_pressure_from_start_to_top_GPa": 0.12}}, {"cell": 2, "solution_energy_eV": {"PBEsol": 0.07, "RPBE": 0.59}, "barrier_eV": {"PBEsol": 1.7, "RPBE": 1.25}, "top_over_the_element_eV": {"PBEsol": 1.77}, "end_over_start_eV": {"PBEsol": 1.26, "RPBE": 0.81}, "log10_of_the_hop's_rate_per_s": {"100 °C": {"r²SCAN": -5.9, "PBEsol": -10.0, "RPBE": -4.0, "spread": 6.0}, "400 °C": {"r²SCAN": 2.7, "PBEsol": 0.4, "RPBE": 3.8, "spread": 3.4}}, "in_r²SCAN": {"start's_distance_from_the_void_Å": 0.7, "at_the_start": {"neighbours": {"Hf": {"count": 5, "shortest_Å": 2.68, "mean_Å": 2.92}, "N": {"count": 2, "shortest_Å": 1.82, "mean_Å": 1.83}}, "charge_e": 0.71, "volume_Å³": 17.4, "moment_μB": 0.0, "atoms_near": "N 1.33 1.04 -0.69; N 0.86 -0.80 1.41; Hf -2.64 0.42 0.14; Hf 2.63 0.05 0.70; Hf 0.40 2.80 0.44; N -1.99 1.37 -1.77; Hf -0.90 -1.28 2.77; N -0.75 -2.86 1.17; Hf 1.27 -2.88 0.55; N 1.49 1.97 2.12; Hf 0.42 -1.54 -2.90; N 0.56 -3.10 -1.34; N -3.09 -1.35 -0.65; N -2.76 -0.08 2.19; Hf -1.52 -3.11 -0.88"}, "host_atoms_displaced_over_1_Å_at_the_start": {}, "rise_in_the_cell's_pressure_on_insertion_GPa": 0.14, "estimated_change_at_a_relaxed_volume_eV": {"solution_energy": 0.0, "barrier": -0.1}, "at_the_top": {"neighbours": {"Hf": {"count": 4, "shortest_Å": 2.58, "mean_Å": 2.78}, "N": {"count": 1, "shortest_Å": 1.87, "mean_Å": 1.87}}, "charge_e": -0.33, "volume_Å³": 24.9, "moment_μB": 0.0, "atoms_near": "N -1.03 0.73 -1.38; Hf -2.29 -0.60 1.04; Hf 1.04 1.12 -2.13; N 2.59 0.59 -0.44; Hf 1.49 2.14 0.93; Hf -1.50 -0.88 -2.62; N 0.51 -0.58 -3.22; N -2.12 -2.53 0.54; N 0.95 3.06 -1.03; Hf 1.36 -2.23 -2.28; N -0.68 -2.76 -2.04; Hf -2.70 1.85 -1.27; N -1.75 -0.82 2.93; Hf 3.34 -0.52 1.06; N 2.09 -1.67 2.35"}, "moving_most_across_the_top": "N, 1.9 Å from the guest", "at_the_end": {"neighbours": {"Hf": {"count": 5, "shortest_Å": 2.56, "mean_Å": 2.72}, "N": {"count": 1, "shortest_Å": 1.87, "mean_Å": 1.87}}, "charge_e": -0.46, "volume_Å³": 26.3, "moment_μB": 0.0}, "jump_Å": 2.12, "neighbours_left_behind": 5, "other_atoms_that_moved_over_1_Å": [], "band": [[0.0, 0.0], [0.4, 0.51], [0.9, 0.34], [0.9, 0.45], [1.1, 0.98], [1.4, 1.4], [1.8, 1.1], [2.1, 0.91]], "other_bands'_tops_eV": ["1.41", "1.41", "1.48", "2.11 (unfinished)"], "moved_with_spin": false, "rise_in_the_cell's_pressure_from_start_to_top_GPa": 1.67}}, {"cell": 2, "barrier_eV": {"PBEsol": 0.43}, "end_over_start_eV": {"PBEsol": 0.27, "RPBE": 0.54}, "log10_of_the_hop's_rate_per_s": {"100 °C": {"r²SCAN": 3.1, "PBEsol": 7.1, "RPBE": 3.1, "spread": 4.0}, "400 °C": {"r²SCAN": 7.7, "PBEsol": 9.9, "RPBE": 7.7, "spread": 2.2}}, "in_r²SCAN": {"start's_distance_from_the_void_Å": 1.9, "at_the_start": {"neighbours": {"Hf": {"count": 5, "shortest_Å": 2.63, "mean_Å": 2.73}, "N": {"count": 1, "shortest_Å": 1.86, "mean_Å": 1.86}}, "charge_e": -0.36, "volume_Å³": 21.8, "moment_μB": 0.0}, "host_atoms_displaced_over_1_Å_at_the_start": {}, "rise_in_the_cell's_pressure_on_insertion_GPa": 1.43, "estimated_change_at_a_relaxed_volume_eV": {"solution_energy": -0.06, "barrier": 0.04}, "at_the_top": {"neighbours": {"Hf": {"count": 5, "shortest_Å": 2.57, "mean_Å": 2.95}, "N": {"count": 1, "shortest_Å": 1.82, "mean_Å": 1.82}}, "charge_e": 0.24, "volume_Å³": 19.5, "moment_μB": 0.0, "cell's_moment_μB": 0.6, "atoms_near": "N 1.25 0.61 1.17; N 1.34 0.44 -1.94; Hf 2.49 -0.50 -0.38; Hf -0.72 1.64 2.03; N -1.40 1.25 -2.11; Hf -1.01 -2.71 -0.50; Si 0.26 1.67 -2.62; N -0.25 -1.97 -2.41; N -0.74 -0.25 3.09; N -2.49 1.89 0.79; N -2.70 -1.53 -0.97; Hf 1.28 -0.86 2.87; Hf -3.28 0.06 0.31; N 0.75 2.97 -1.53; Hf -1.51 2.99 -0.74; Hf -1.93 -0.75 -2.74"}, "moving_most_across_the_top": "the guest", "at_the_end": {"neighbours": {"Hf": {"count": 4, "shortest_Å": 2.75, "mean_Å": 2.85}, "N": {"count": 2, "shortest_Å": 1.86, "mean_Å": 1.88}, "Si": {"count": 1, "shortest_Å": 2.55, "mean_Å": 2.55}}, "charge_e": 0.73, "volume_Å³": 16.4, "moment_μB": 0.0, "cell's_moment_μB": 0.4}, "jump_Å": 2.23, "neighbours_left_behind": 4, "other_atoms_that_moved_over_1_Å": [], "band": [[0.0, 0.0], [0.1, 0.02], [0.5, 0.15], [0.9, 0.44], [1.4, 0.75], [1.7, 0.62], [2.0, 0.69], [2.2, 0.6]], "other_bands'_tops_eV": ["0.81", "0.81", "1.18 (unfinished)", "1.20 (unfinished)", "1.27 (unfinished)"], "moved_with_spin": false, "rise_in_the_cell's_pressure_from_start_to_top_GPa": -0.57}}, {"cell": 3, "solution_energy_eV": {"r²SCAN": 0.5, "PBEsol": 0.25, "RPBE": 0.58}, "barrier_eV": {"r²SCAN": 1.11, "PBEsol": 0.88, "RPBE": 0.96}, "top_over_the_element_eV": {"r²SCAN": 1.61, "PBEsol": 1.13, "RPBE": 1.54}, "end_over_start_eV": {"r²SCAN": 0.48, "PBEsol": 0.48, "RPBE": 0.36}, "log10_of_the_hop's_rate_per_s": {"100 °C": {"r²SCAN": -2.1, "PBEsol": 1.1, "RPBE": -0.1, "spread": 3.2}, "400 °C": {"r²SCAN": 4.8, "PBEsol": 6.6, "RPBE": 5.9, "spread": 1.8}}, "host_settled_by_eV": {"r²SCAN": 0.12}, "in_r²SCAN": {"start's_distance_from_the_void_Å": 0.4, "at_the_start": {"neighbours": {"Hf": {"count": 6, "shortest_Å": 2.64, "mean_Å": 2.91}, "N": {"count": 1, "shortest_Å": 1.93, "mean_Å": 1.93}}, "charge_e": -0.46, "volume_Å³": 21.3, "moment_μB": 0.0, "atoms_near": "N -1.80 -0.16 0.68; Hf -1.63 -2.06 -0.21; Hf 1.12 2.43 0.10; Hf -0.97 0.00 2.62; N 1.86 -0.87 -2.04; Si 2.79 0.33 -1.06; Hf -0.27 -1.15 -2.76; Hf -2.91 0.95 -0.77; N -0.03 -2.84 -1.43; Hf 1.99 -2.44 -0.65; N -2.32 -0.75 -2.14; N 2.20 -2.13 1.34; Hf 2.88 -0.07 1.76; N -0.25 1.95 2.88; N -0.51 1.02 -3.30; Si 0.00 2.52 -2.55"}, "host_atoms_displaced_over_1_Å_at_the_start": {}, "rise_in_the_cell's_pressure_on_insertion_GPa": 0.63, "estimated_change_at_a_relaxed_volume_eV": {"solution_energy": 0.0, "barrier": 0.0}, "at_the_top": {"neighbours": {"Hf": {"count": 4, "shortest_Å": 2.53, "mean_Å": 2.86}, "N": {"count": 1, "shortest_Å": 1.79, "mean_Å": 1.79}, "Si": {"count": 1, "shortest_Å": 2.4, "mean_Å": 2.4}}, "charge_e": 0.09, "volume_Å³": 19.7, "moment_μB": 0.0, "atoms_near": "N 0.64 -0.98 -1.35; Si 2.28 -0.02 -0.73; Hf -0.04 2.37 0.90; Hf 1.09 -2.60 0.05; Hf 1.93 -0.13 2.33; Hf -1.46 -1.43 -2.25; Si -1.15 2.32 -1.77; N -1.09 -2.87 -0.65; N -1.64 0.84 -2.63; N 1.12 -2.24 2.03; N -2.93 -0.49 1.33; N 1.67 2.06 2.19; N -1.06 1.67 2.84"}, "moving_most_across_the_top": "the guest", "at_the_end": {"neighbours": {"Hf": {"count": 4, "shortest_Å": 2.52, "mean_Å": 2.84}, "N": {"count": 1, "shortest_Å": 1.73, "mean_Å": 1.73}, "Si": {"count": 1, "shortest_Å": 2.31, "mean_Å": 2.31}}, "charge_e": 0.03, "volume_Å³": 18.9, "moment_μB": 0.0}, "jump_Å": 2.05, "neighbours_left_behind": 5, "other_atoms_that_moved_over_1_Å": ["Si 1.3"], "band": [[0.0, 0.0], [0.1, 0.1], [0.6, 0.5], [0.9, 0.6], [1.3, 1.08], [1.7, 0.7], [2.0, 0.5]], "other_bands'_tops_eV": ["1.08", "1.43 (unfinished)", "1.47 (unfinished)", "2.98 (unfinished)"], "moved_with_spin": false, "rise_in_the_cell's_pressure_from_start_to_top_GPa": 0.16}}, {"cell": 3, "doubts": ["Some of these results are doubtful; see the notes after them."], "barrier_eV": {"PBEsol": 0.98, "RPBE": 0.82}, "top_over_the_element_eV": {"PBEsol": 1.58, "RPBE": 1.55}, "end_over_start_eV": {"PBEsol": 0.69, "RPBE": 0.69}, "log10_of_the_hop's_rate_per_s": {"100 °C": {"r²SCAN": 1.2, "PBEsol": -0.3, "RPBE": 1.8, "spread": 2.1}, "400 °C": {"r²SCAN": 6.7, "PBEsol": 5.8, "RPBE": 7.0, "spread": 1.2}}, "in_r²SCAN": {"start's_distance_from_the_void_Å": 1.4, "at_the_start": {"neighbours": {"Hf": {"count": 5, "shortest_Å": 2.65, "mean_Å": 2.91}, "N": {"count": 1, "shortest_Å": 1.79, "mean_Å": 1.79}, "Si": {"count": 1, "shortest_Å": 2.37, "mean_Å": 2.37}}, "charge_e": 0.18, "volume_Å³": 17.0, "moment_μB": 0.0}, "host_atoms_displaced_over_1_Å_at_the_start": {}, "rise_in_the_cell's_pressure_on_insertion_GPa": 1.6, "estimated_change_at_a_relaxed_volume_eV": {"solution_energy": -0.07, "barrier": -0.03}, "at_the_top": {"neighbours": {"Hf": {"count": 4, "shortest_Å": 2.66, "mean_Å": 2.73}, "N": {"count": 1, "shortest_Å": 1.8, "mean_Å": 1.8}, "Si": {"count": 1, "shortest_Å": 2.3, "mean_Å": 2.3}}, "charge_e": -0.03, "volume_Å³": 17.5, "moment_μB": 0.0}, "moving_most_across_the_top": "Hf, 4.6 Å from the guest", "at_the_end": {"neighbours": {"Hf": {"count": 6, "shortest_Å": 2.66, "mean_Å": 2.93}, "Si": {"count": 1, "shortest_Å": 2.31, "mean_Å": 2.31}}, "charge_e": -0.83, "volume_Å³": 21.5, "moment_μB": 0.0}, "jump_Å": 2.01, "neighbours_left_behind": 2, "other_atoms_that_moved_over_1_Å": ["Si 2.0", "Hf 1.5"], "band": [[0.0, 0.0], [0.2, 0.17], [0.5, 0.5], [0.6, 0.89], [0.4, 0.5], [0.2, 0.44], [0.6, 0.65], [0.9, 0.8], [1.3, 0.61], [1.5, 0.59], [2.0, 0.68]], "band's_warnings": ["neb_end_point"], "other_bands'_tops_eV": ["0.98", "1.38 (unfinished)", "1.51 (unfinished)", "1.66 (unfinished)", "1.38 (unfinished)"], "moved_with_spin": false, "rise_in_the_cell's_pressure_from_start_to_top_GPa": 0.31}, "notes_on_the_results": {"doubts": ["The motion across the top is chiefly that of other atoms, so the barrier of the hopping atom's own step may differ."]}}], "run_times": ["a search for paths on the learned potential PET-MAD-S 1.6 (113 atoms): 3,001 s on 16 vCPUs (Intel Xeon).", "r²SCAN relaxations and elastic bands in our DFT code, for a guest in a void, 15 runs (113 atoms): 28 to 108 s each on one H100.", "searches for saddles and their ends with a learned potential, and not DFT, 7 runs (113 atoms): 114 to 203 s each on one shared H100.", "a search for paths on the learned potential PET-MAD-S 1.6, 2 runs (113 atoms): 1,517 to 1,559 s each on 4 vCPUs (AMD EPYC).", "searches for lower electronic states, and single points in r²SCAN, PBEsol and RPBE, in our DFT code, 10 runs (112 to 113 atoms): 42 to 159 s each on one H100.", "r²SCAN relaxation of an element's crystal in our DFT code (2 atoms): 6 s on 8 vCPUs (AMD EPYC).", "PBEsol relaxation of an element's crystal in our DFT code (2 atoms): 5 s on 8 vCPUs (AMD EPYC).", "RPBE relaxation of an element's crystal in our DFT code (2 atoms): 6 s on 8 vCPUs (AMD EPYC)."]}